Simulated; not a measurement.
{"material": "amorphous Ga₀.₆Nb₀.₄O₁.₉ on 4H-SiC", "family": "amorphous insulators on GaN and silicon carbide", "design": {"channel": "4H-SiC", "host": "Ga", "guest": "Nb", "share": 0.4, "nitrogen": 0}, "what": "one periodic stack of amorphous Ga₀.₆Nb₀.₄O₁.₉ and 4H-SiC(0001), with two interfaces", "formula": "Ga22Nb14C120H24O80Si120", "method": "Quenched from the melt with the learned potential PET-MAD, and partly relaxed in r²SCAN with the channel's inner planes held. The barriers use this stack's line-up, HSE06 edges for the channel, and dielectric-dependent PBE0 edges for the vibrating glass. The channel is two mirrored halves, whose backs are capped with hydrogen and face each other across a gap.", "check_against_measurements": {"summary": "Barriers for holes were compared with 18 photoemission values from three groups, mostly of simple oxides on GaN. A change of insulator within one group's values was 0.63 eV off, against 1.03 eV for predicting no change, but among the metal oxides alone it was hardly better than predicting no change. Barriers for electrons failed the same check (1.6 eV off, no better than no change), and oxynitrides, the interface's own dipole and the other properties are unchecked.", "properties": {"barrier for holes": {"bar": "missed, with an error in a change of 0.63 eV, where 0.5 was allowed and predicting no change gives 1.03", "least_change_taken_as_resolved": "0.65 eV"}}, "failed": {"barrier for electrons": "an error in a change of 1.63 eV, against a bar of 0.50 and 1.60 for predicting no change"}}, "known_limit": "Against 12 measured cases on GaN and SiC, ten of this method's conduction edges were within about 0.8 eV, as often high as low. MgO's was about 3 eV too low, and that of an oxide of Al and Ti 1.5 eV too high. So a change in the barrier for electrons between insulators was no better than predicting none.", "caveats": ["By our own rule, a cell is partly crystallised if its cations' strongest Bragg peak is over half a perfect crystal's. Glassy ones have 0.15 to 0.4 of it, and some lie between.", "The hybrid's gaps of these glasses can miss those of real films by about 2 eV either way. Silica's is 9.9 eV against a measured 8.9 (Afanas'ev and Stesmans, 2000), and MgO's barriers on GaN are 2.3 eV for holes and 0.1 for electrons, against a measured 1.2 and 2.8 (Supardan and colleagues, 2019)."], "quench_ps": 14.4, "partly_crystallised": false, "strongest_bragg_peak_of_the_cations": 0.298, "barriers_ev": {"electrons": -0.018, "holes": 2.557}, "r2scan_gap_at_one_k_point_ev": 2.018, "largest_force_left_ev_angstrom": 0.347, "structure_from_learned_potential": {"lattice_angstrom": [[9.228, 5.328, 0.0], [-9.228, 5.328, 0.0], [0.0, 0.0, 45.08]], "sites_fractional": [["Si", 0.0028, 0.5145, 0.6103], ["Si", 0.1731, 0.8408, 0.6085], ["Si", 0.0033, 0.0108, 0.6078], ["Si", 0.1698, 0.3433, 0.608], ["Si", 0.3362, 0.6729, 0.6068], ["Si", 0.3313, 0.1731, 0.6076], ["Si", 0.5025, 0.5037, 0.6075], ["Si", 0.6687, 0.8382, 0.6075], ["Si", 0.5029, 0.0088, 0.6077], ["Si", 0.6693, 0.3394, 0.6079], ["Si", 0.8357, 0.6766, 0.6082], ["Si", 0.8348, 0.173, 0.6095], ["C", 0.1694, 0.6727, 0.5938], ["C", 0.3363, 0.0083, 0.594], ["C", 0.1678, 0.1755, 0.5932], ["C", 0.3373, 0.5061, 0.5937], ["C", 0.5027, 0.8408, 0.5942], ["C", 0.5009, 0.3371, 0.594], ["C", 0.6674, 0.6708, 0.5936], ["C", 0.8346, 0.0059, 0.5943], ["C", 0.6696, 0.1729, 0.5941], ["C", 0.8355, 0.508, 0.5947], ["C", 0.0045, 0.8418, 0.5949], ["C", 0.0014, 0.3428, 0.5958], ["Si", 0.1665, 0.6671, 0.5522], ["Si", 0.3337, 0.0014, 0.5522], ["Si", 0.1667, 0.1681, 0.5519], ["Si", 0.3339, 0.5007, 0.552], ["Si", 0.5004, 0.8347, 0.5522], ["Si", 0.5, 0.3337, 0.5521], ["Si", 0.6667, 0.667, 0.552], ["Si", 0.8336, 0.0011, 0.5524], ["Si", 0.6673, 0.1676, 0.5523], ["Si", 0.8341, 0.5014, 0.5526], ["Si", 0.0008, 0.8347, 0.5526], ["Si", 0.0, 0.3353, 0.5531], ["C", 0.1667, 0.5, 0.5382], ["C", 0.3333, 0.8333, 0.5382], ["C", 0.1667, 1.0, 0.5382], ["C", 0.3333, 0.3333, 0.5382], ["C", 0.5, 0.6667, 0.5382], ["C", 0.5, 0.1667, 0.5382], ["C", 0.6667, 0.5, 0.5382], ["C", 0.8333, 0.8333, 0.5382], ["C", 0.6667, 1.0, 0.5382], ["C", 0.8333, 0.3333, 0.5382], ["C", 0.0, 0.6667, 0.5382], ["C", 0.0, 0.1667, 0.5382], ["Si", 0.1667, 0.5, 0.4962], ["Si", 0.3333, 0.8333, 0.4962], ["Si", 0.1667, 1.0, 0.4962], ["Si", 0.3333, 0.3333, 0.4962], ["Si", 0.5, 0.6667, 0.4962], ["Si", 0.5, 0.1667, 0.4962], ["Si", 0.6667, 0.5, 0.4962], ["Si", 0.8333, 0.8333, 0.4962], ["Si", 0.6667, 1.0, 0.4962], ["Si", 0.8333, 0.3333, 0.4962], ["Si", 0.0, 0.6667, 0.4962], ["Si", 0.0, 0.1667, 0.4962], ["C", 0.1667, 0.6667, 0.4822], ["C", 0.3333, 0.0, 0.4822], ["C", 0.1667, 0.1667, 0.4822], ["C", 0.3333, 0.5, 0.4822], ["C", 0.5, 0.8333, 0.4822], ["C", 0.5, 0.3333, 0.4822], ["C", 0.6667, 0.6667, 0.4822], ["C", 0.8333, 0.0, 0.4822], ["C", 0.6667, 0.1667, 0.4822], ["C", 0.8333, 0.5, 0.4822], ["C", 0.0, 0.8333, 0.4822], ["C", 0.0, 0.3333, 0.4822], ["Si", 0.1667, 0.6667, 0.4403], ["Si", 0.3333, 0.0, 0.4403], ["Si", 0.1667, 0.1667, 0.4403], ["Si", 0.3333, 0.5, 0.4403], ["Si", 0.5, 0.8333, 0.4403], ["Si", 0.5, 0.3333, 0.4403], ["Si", 0.6667, 0.6667, 0.4403], ["Si", 0.8333, 0.0, 0.4403], ["Si", 0.6667, 0.1667, 0.4403], ["Si", 0.8333, 0.5, 0.4403], ["Si", 0.0, 0.8333, 0.4403], ["Si", 0.0, 0.3333, 0.4403], ["C", 1.0, 0.5, 0.4265], ["C", 0.1667, 0.8333, 0.4265], ["C", 0.0, 0.0, 0.4265], ["C", 0.1667, 0.3333, 0.4265], ["C", 0.3333, 0.6667, 0.4265], ["C", 0.3333, 0.1667, 0.4265], ["C", 0.5, 0.5, 0.4265], ["C", 0.6667, 0.8333, 0.4265], ["C", 0.5, 1.0, 0.4265], ["C", 0.6667, 0.3333, 0.4265], ["C", 0.8333, 0.6667, 0.4265], ["C", 0.8333, 0.1667, 0.4265], ["Si", 1.0, 0.5, 0.3845], ["Si", 0.1667, 0.8333, 0.3845], ["Si", 0.0, 0.0, 0.3845], ["Si", 0.1667, 0.3333, 0.3845], ["Si", 0.3333, 0.6667, 0.3845], ["Si", 0.3333, 0.1667, 0.3845], ["Si", 0.5, 0.5, 0.3845], ["Si", 0.6667, 0.8333, 0.3845], ["Si", 0.5, 1.0, 0.3845], ["Si", 0.6667, 0.3333, 0.3845], ["Si", 0.8333, 0.6667, 0.3845], ["Si", 0.8333, 0.1667, 0.3845], ["C", 0.1667, 0.6667, 0.3705], ["C", 0.3333, 0.0, 0.3705], ["C", 0.1667, 0.1667, 0.3705], ["C", 0.3333, 0.5, 0.3705], ["C", 0.5, 0.8333, 0.3705], ["C", 0.5, 0.3333, 0.3705], ["C", 0.6667, 0.6667, 0.3705], ["C", 0.8333, 0.0, 0.3705], ["C", 0.6667, 0.1667, 0.3705], ["C", 0.8333, 0.5, 0.3705], ["C", 0.0, 0.8333, 0.3705], ["C", 0.0, 0.3333, 0.3705], ["H", 0.1667, 0.6667, 0.3468], ["H", 0.3333, 0.0, 0.3468], ["H", 0.1667, 0.1667, 0.3468], ["H", 0.3333, 0.5, 0.3468], ["H", 0.5, 0.8333, 0.3468], ["H", 0.5, 0.3333, 0.3468], ["H", 0.6667, 0.6667, 0.3468], ["H", 0.8333, 0.0, 0.3468], ["H", 0.6667, 0.1667, 0.3468], ["H", 0.8333, 0.5, 0.3468], ["H", 0.0, 0.8333, 0.3468], ["H", 0.0, 0.3333, 0.3468], ["Si", 0.9982, 0.5019, 0.0007], ["Si", 0.1624, 0.8325, 0.0001], ["Si", 0.9953, 0.9967, 0.9992], ["Si", 0.1663, 0.3355, 0.9999], ["Si", 0.3278, 0.6626, 0.9992], ["Si", 0.333, 0.164, 0.9996], ["Si", 0.4987, 0.4992, 0.9992], ["Si", 0.6653, 0.8332, 0.0], ["Si", 0.4985, 0.9984, 0.0], ["Si", 0.6648, 0.331, 0.9995], ["Si", 0.8314, 0.6676, 0.0003], ["Si", 0.8319, 0.1683, 0.0], ["C", 0.1645, 0.6673, 0.0141], ["C", 0.3316, 0.9977, 0.0138], ["C", 0.1647, 0.1652, 0.0123], ["C", 0.3328, 0.4997, 0.0141], ["C", 0.4971, 0.8308, 0.013], ["C", 0.4984, 0.3316, 0.0133], ["C", 0.6651, 0.667, 0.0137], ["C", 0.832, 0.0009, 0.0136], ["C", 0.6648, 0.1655, 0.0143], ["C", 0.8301, 0.4994, 0.0136], ["C", 0.9975, 0.8333, 0.0146], ["C", 0.9985, 0.3343, 0.0137], ["Si", 0.1664, 0.6669, 0.0558], ["Si", 0.3331, 0.9996, 0.0557], ["Si", 0.1664, 0.1663, 0.0552], ["Si", 0.3334, 0.5001, 0.0557], ["Si", 0.4994, 0.8327, 0.0554], ["Si", 0.4996, 0.3329, 0.0554], ["Si", 0.6664, 0.6668, 0.0557], ["Si", 0.8333, 0.0002, 0.0557], ["Si", 0.6663, 0.1665, 0.0559], ["Si", 0.8326, 0.4998, 0.0557], ["Si", 0.9995, 0.8334, 0.056], ["Si", 0.9997, 0.3335, 0.0558], ["C", 0.1667, 0.5, 0.0697], ["C", 0.3333, 0.8333, 0.0697], ["C", 0.1667, 1.0, 0.0697], ["C", 0.3333, 0.3333, 0.0697], ["C", 0.5, 0.6667, 0.0697], ["C", 0.5, 0.1667, 0.0697], ["C", 0.6667, 0.5, 0.0697], ["C", 0.8333, 0.8333, 0.0697], ["C", 0.6667, 1.0, 0.0697], ["C", 0.8333, 0.3333, 0.0697], ["C", 0.0, 0.6667, 0.0697], ["C", 0.0, 0.1667, 0.0697], ["Si", 0.1667, 0.5, 0.1117], ["Si", 0.3333, 0.8333, 0.1117], ["Si", 0.1667, 1.0, 0.1117], ["Si", 0.3333, 0.3333, 0.1117], ["Si", 0.5, 0.6667, 0.1117], ["Si", 0.5, 0.1667, 0.1117], ["Si", 0.6667, 0.5, 0.1117], ["Si", 0.8333, 0.8333, 0.1117], ["Si", 0.6667, 1.0, 0.1117], ["Si", 0.8333, 0.3333, 0.1117], ["Si", 0.0, 0.6667, 0.1117], ["Si", 0.0, 0.1667, 0.1117], ["C", 0.1667, 0.6667, 0.1257], ["C", 0.3333, 0.0, 0.1257], ["C", 0.1667, 0.1667, 0.1257], ["C", 0.3333, 0.5, 0.1257], ["C", 0.5, 0.8333, 0.1257], ["C", 0.5, 0.3333, 0.1257], ["C", 0.6667, 0.6667, 0.1257], ["C", 0.8333, 0.0, 0.1257], ["C", 0.6667, 0.1667, 0.1257], ["C", 0.8333, 0.5, 0.1257], ["C", 0.0, 0.8333, 0.1257], ["C", 0.0, 0.3333, 0.1257], ["Si", 0.1667, 0.6667, 0.1676], ["Si", 0.3333, 0.0, 0.1676], ["Si", 0.1667, 0.1667, 0.1676], ["Si", 0.3333, 0.5, 0.1676], ["Si", 0.5, 0.8333, 0.1676], ["Si", 0.5, 0.3333, 0.1676], ["Si", 0.6667, 0.6667, 0.1676], ["Si", 0.8333, 0.0, 0.1676], ["Si", 0.6667, 0.1667, 0.1676], ["Si", 0.8333, 0.5, 0.1676], ["Si", 0.0, 0.8333, 0.1676], ["Si", 0.0, 0.3333, 0.1676], ["C", 1.0, 0.5, 0.1814], ["C", 0.1667, 0.8333, 0.1814], ["C", 0.0, 0.0, 0.1814], ["C", 0.1667, 0.3333, 0.1814], ["C", 0.3333, 0.6667, 0.1814], ["C", 0.3333, 0.1667, 0.1814], ["C", 0.5, 0.5, 0.1814], ["C", 0.6667, 0.8333, 0.1814], ["C", 0.5, 1.0, 0.1814], ["C", 0.6667, 0.3333, 0.1814], ["C", 0.8333, 0.6667, 0.1814], ["C", 0.8333, 0.1667, 0.1814], ["Si", 1.0, 0.5, 0.2234], ["Si", 0.1667, 0.8333, 0.2234], ["Si", 0.0, 0.0, 0.2234], ["Si", 0.1667, 0.3333, 0.2234], ["Si", 0.3333, 0.6667, 0.2234], ["Si", 0.3333, 0.1667, 0.2234], ["Si", 0.5, 0.5, 0.2234], ["Si", 0.6667, 0.8333, 0.2234], ["Si", 0.5, 1.0, 0.2234], ["Si", 0.6667, 0.3333, 0.2234], ["Si", 0.8333, 0.6667, 0.2234], ["Si", 0.8333, 0.1667, 0.2234], ["C", 0.1667, 0.6667, 0.2374], ["C", 0.3333, 0.0, 0.2374], ["C", 0.1667, 0.1667, 0.2374], ["C", 0.3333, 0.5, 0.2374], ["C", 0.5, 0.8333, 0.2374], ["C", 0.5, 0.3333, 0.2374], ["C", 0.6667, 0.6667, 0.2374], ["C", 0.8333, 0.0, 0.2374], ["C", 0.6667, 0.1667, 0.2374], ["C", 0.8333, 0.5, 0.2374], ["C", 0.0, 0.8333, 0.2374], ["C", 0.0, 0.3333, 0.2374], ["H", 0.1667, 0.6667, 0.2611], ["H", 0.3333, 0.0, 0.2611], ["H", 0.1667, 0.1667, 0.2611], ["H", 0.3333, 0.5, 0.2611], ["H", 0.5, 0.8333, 0.2611], ["H", 0.5, 0.3333, 0.2611], ["H", 0.6667, 0.6667, 0.2611], ["H", 0.8333, 0.0, 0.2611], ["H", 0.6667, 0.1667, 0.2611], ["H", 0.8333, 0.5, 0.2611], ["H", 0.0, 0.8333, 0.2611], ["H", 0.0, 0.3333, 0.2611], ["Ga", 0.29, 0.8358, 0.8962], ["Nb", 0.7152, 0.1604, 0.758], ["O", 0.6751, 0.8466, 0.9632], ["Nb", 0.3367, 0.5297, 0.6746], ["O", 0.621, 0.2638, 0.7527], ["O", 0.0066, 0.3631, 0.9172], ["O", 0.7101, 0.5431, 0.6894], ["O", 0.6572, 0.158, 0.9187], ["O", 0.8418, 0.896, 0.861], ["Nb", 0.1664, 0.1681, 0.6716], ["O", 0.3286, 0.8959, 0.6985], ["O", 0.9954, 0.2093, 0.8411], ["O", 0.7121, 0.1687, 0.7995], ["O", 0.8338, 0.8731, 0.6975], ["O", 0.7542, 0.284, 0.8563], ["O", 0.8825, 0.39, 0.6978], ["Ga", 0.6699, 0.0116, 0.9417], ["O", 0.8283, 0.1679, 0.645], ["O", 0.9073, 0.2969, 0.7524], ["O", 0.153, 0.6681, 0.9156], ["Ga", 0.0708, 0.32, 0.7347], ["O", 0.4131, 0.3695, 0.7702], ["O", 0.1365, 0.4841, 0.8587], ["O", 0.6772, 0.6558, 0.9108], ["Nb", 0.9815, 0.658, 0.934], ["O", 0.9912, 0.8714, 0.7452], ["O", 0.1457, 0.8319, 0.9638], ["O", 0.7983, 0.5895, 0.8513], ["O", 0.5607, 0.2989, 0.8138], ["O", 0.1404, 0.0334, 0.6985], ["Nb", 0.216, 0.9573, 0.8306], ["O", 0.6662, 0.0983, 0.7037], ["Nb", 0.9642, 0.0183, 0.8315], ["O", 0.3173, 0.1804, 0.6441], ["Ga", 0.2498, 0.1746, 0.7694], ["O", 0.9951, 0.5087, 0.964], ["O", 0.037, 0.8113, 0.8167], ["O", 0.7612, 0.5671, 0.7824], ["O", 0.3108, 0.0024, 0.9138], ["O", 0.5502, 0.6775, 0.7739], ["Ga", 0.5604, 0.3854, 0.6692], ["O", 0.8436, 0.4949, 0.9168], ["O", 0.4067, 0.1002, 0.8579], ["O", 0.979, 0.8218, 0.9177], ["O", 0.5208, 0.656, 0.6916], ["Nb", 0.3115, 0.1793, 0.8875], ["O", 0.7522, 0.9465, 0.9122], ["Ga", 0.6025, 0.3944, 0.7773], ["O", 0.1662, 0.3506, 0.9639], ["Nb", 0.3582, 0.5255, 0.778], ["O", 0.8368, 0.6767, 0.9637], ["O", 0.2903, 0.0529, 0.7484], ["O", 0.8309, 0.6915, 0.6442], ["O", 0.2156, 0.5787, 0.6923], ["Nb", 0.62, 0.8781, 0.8767], ["O", 0.32, 0.6834, 0.8017], ["O", 0.0436, 0.7137, 0.6974], ["Ga", 0.5033, 0.1681, 0.9394], ["Nb", 0.4938, 0.058, 0.6844], ["Ga", 0.9517, 0.0107, 0.728], ["O", 0.3337, 0.1453, 0.963], ["O", 0.6681, 0.3414, 0.6439], ["Nb", 0.7129, 0.7285, 0.6743], ["O", 0.6712, 0.8277, 0.6436], ["O", 0.2383, 0.4863, 0.7462], ["O", 0.1861, 0.3554, 0.6445], ["O", 0.3066, 0.6452, 0.9634], ["O", 0.5683, 0.7019, 0.8595], ["O", 0.0097, 0.5498, 0.6463], ["O", 0.8254, 0.17, 0.9634], ["O", 0.3284, 0.3288, 0.8638], ["O", 0.4799, 0.3072, 0.9127], ["Ga", 0.1541, 0.997, 0.9409], ["O", 0.1955, 0.8492, 0.6437], ["Ga", 0.1845, 0.6378, 0.8316], ["O", 0.9901, 0.5259, 0.8192], ["O", 0.4794, 0.2194, 0.6914], ["Ga", 0.3661, 0.8523, 0.7795], ["Ga", 0.888, 0.5441, 0.6812], ["O", 0.829, 0.9402, 0.8024], ["Ga", 0.85, 0.2225, 0.6831], ["O", 0.5047, 0.5017, 0.9639], ["Ga", 0.874, 0.6155, 0.8145], ["Ga", 0.5067, 0.4921, 0.9244], ["Nb", 0.59, 0.1667, 0.8335], ["Ga", 0.9398, 0.3706, 0.8456], ["O", 0.4612, 0.839, 0.8999], ["O", 0.2043, 0.7734, 0.7563], ["O", 0.7932, 0.0073, 0.7461], ["Nb", 0.1524, 0.8751, 0.7303], ["O", 0.0204, 0.0408, 0.6437], ["O", 0.1352, 0.0281, 0.86], ["O", 0.5063, 0.0166, 0.6444], ["O", 0.0991, 0.1748, 0.7501], ["O", 0.2297, 0.8003, 0.8555], ["O", 0.5068, 0.0035, 0.9633], ["Ga", 0.1985, 0.3596, 0.8464], ["Ga", 0.8089, 0.823, 0.9368], ["O", 0.378, 0.9914, 0.8063], ["O", 0.1662, 0.094, 0.8069], ["Ga", 0.7284, 0.6818, 0.8704], ["O", 0.3034, 0.3524, 0.6921], ["O", 0.6641, 0.3203, 0.963], ["Nb", 0.1871, 0.4888, 0.9343], ["O", 0.9877, 0.9822, 0.9625], ["O", 0.5025, 0.4988, 0.6449], ["O", 0.5507, 0.9397, 0.7658], ["O", 0.3364, 0.4928, 0.9131], ["O", 0.2426, 0.4085, 0.8081], ["Ga", 0.185, 0.7179, 0.6712], ["O", 0.001, 0.1967, 0.6993], ["Ga", 0.6811, 0.868, 0.7727], ["O", 0.1692, 0.1412, 0.914], ["O", 0.6083, 0.9892, 0.8474], ["O", 0.3358, 0.667, 0.643], ["Ga", 0.8266, 0.3212, 0.9343]]}, "structure_after_r2scan": {"lattice_angstrom": [[9.228, 5.328, 0.0], [-9.228, 5.328, 0.0], [0.0, 0.0, 45.08]], "sites_fractional": [["Si", 0.0016, 0.5069, 0.6087], ["Si", 0.1718, 0.8358, 0.6085], ["Si", 0.0032, 0.0055, 0.6069], ["Si", 0.1697, 0.338, 0.6077], ["Si", 0.3342, 0.668, 0.6069], ["Si", 0.3329, 0.1701, 0.6074], ["Si", 0.5019, 0.5021, 0.607], ["Si", 0.6701, 0.8337, 0.6078], ["Si", 0.5033, 0.0042, 0.6079], ["Si", 0.6668, 0.3367, 0.6082], ["Si", 0.8351, 0.669, 0.6085], ["Si", 0.8349, 0.1695, 0.6094], ["C", 0.1686, 0.6688, 0.5935], ["C", 0.3363, 0.0043, 0.5945], ["C", 0.1683, 0.171, 0.5932], ["C", 0.336, 0.5028, 0.5935], ["C", 0.5027, 0.8361, 0.5948], ["C", 0.5002, 0.335, 0.5938], ["C", 0.6688, 0.6678, 0.5937], ["C", 0.8346, 0.0027, 0.5944], ["C", 0.6691, 0.1702, 0.5946], ["C", 0.8343, 0.5025, 0.5943], ["C", 0.0028, 0.8364, 0.595], ["C", 0.0015, 0.3376, 0.5954], ["Si", 0.1666, 0.6667, 0.552], ["Si", 0.3339, 0.0008, 0.5523], ["Si", 0.167, 0.1675, 0.5517], ["Si", 0.3335, 0.5002, 0.5518], ["Si", 0.5005, 0.8339, 0.5523], ["Si", 0.4999, 0.3334, 0.552], ["Si", 0.6672, 0.6666, 0.552], ["Si", 0.8334, 0.0004, 0.5523], ["Si", 0.6672, 0.1674, 0.5525], ["Si", 0.8335, 0.5004, 0.5524], ["Si", 0.0003, 0.8335, 0.5525], ["Si", 0.0, 0.3341, 0.5527], ["C", 0.1667, 0.5, 0.5382], ["C", 0.3333, 0.8333, 0.5382], ["C", 0.1667, 1.0, 0.5382], ["C", 0.3333, 0.3333, 0.5382], ["C", 0.5, 0.6667, 0.5382], ["C", 0.5, 0.1667, 0.5382], ["C", 0.6667, 0.5, 0.5382], ["C", 0.8333, 0.8333, 0.5382], ["C", 0.6667, 1.0, 0.5382], ["C", 0.8333, 0.3333, 0.5382], ["C", 0.0, 0.6667, 0.5382], ["C", 0.0, 0.1667, 0.5382], ["Si", 0.1667, 0.5, 0.4962], ["Si", 0.3333, 0.8333, 0.4962], ["Si", 0.1667, 1.0, 0.4962], ["Si", 0.3333, 0.3333, 0.4962], ["Si", 0.5, 0.6667, 0.4962], ["Si", 0.5, 0.1667, 0.4962], ["Si", 0.6667, 0.5, 0.4962], ["Si", 0.8333, 0.8333, 0.4962], ["Si", 0.6667, 1.0, 0.4962], ["Si", 0.8333, 0.3333, 0.4962], ["Si", 0.0, 0.6667, 0.4962], ["Si", 0.0, 0.1667, 0.4962], ["C", 0.1667, 0.6667, 0.4822], ["C", 0.3333, 0.0, 0.4822], ["C", 0.1667, 0.1667, 0.4822], ["C", 0.3333, 0.5, 0.4822], ["C", 0.5, 0.8333, 0.4822], ["C", 0.5, 0.3333, 0.4822], ["C", 0.6667, 0.6667, 0.4822], ["C", 0.8333, 0.0, 0.4822], ["C", 0.6667, 0.1667, 0.4822], ["C", 0.8333, 0.5, 0.4822], ["C", 0.0, 0.8333, 0.4822], ["C", 0.0, 0.3333, 0.4822], ["Si", 0.1667, 0.6667, 0.4403], ["Si", 0.3333, 0.0, 0.4403], ["Si", 0.1667, 0.1667, 0.4403], ["Si", 0.3333, 0.5, 0.4403], ["Si", 0.5, 0.8333, 0.4403], ["Si", 0.5, 0.3333, 0.4403], ["Si", 0.6667, 0.6667, 0.4403], ["Si", 0.8333, 0.0, 0.4403], ["Si", 0.6667, 0.1667, 0.4403], ["Si", 0.8333, 0.5, 0.4403], ["Si", 0.0, 0.8333, 0.4403], ["Si", 0.0, 0.3333, 0.4403], ["C", 1.0, 0.5, 0.4265], ["C", 0.1667, 0.8333, 0.4265], ["C", 0.0, 0.0, 0.4265], ["C", 0.1667, 0.3333, 0.4265], ["C", 0.3333, 0.6667, 0.4265], ["C", 0.3333, 0.1667, 0.4265], ["C", 0.5, 0.5, 0.4265], ["C", 0.6667, 0.8333, 0.4265], ["C", 0.5, 1.0, 0.4265], ["C", 0.6667, 0.3333, 0.4265], ["C", 0.8333, 0.6667, 0.4265], ["C", 0.8333, 0.1667, 0.4265], ["Si", 1.0, 0.5, 0.3845], ["Si", 0.1667, 0.8333, 0.3845], ["Si", 0.0, 0.0, 0.3845], ["Si", 0.1667, 0.3333, 0.3845], ["Si", 0.3333, 0.6667, 0.3845], ["Si", 0.3333, 0.1667, 0.3845], ["Si", 0.5, 0.5, 0.3845], ["Si", 0.6667, 0.8333, 0.3845], ["Si", 0.5, 1.0, 0.3845], ["Si", 0.6667, 0.3333, 0.3845], ["Si", 0.8333, 0.6667, 0.3845], ["Si", 0.8333, 0.1667, 0.3845], ["C", 0.1667, 0.6667, 0.3705], ["C", 0.3333, 0.0, 0.3705], ["C", 0.1667, 0.1667, 0.3705], ["C", 0.3333, 0.5, 0.3705], ["C", 0.5, 0.8333, 0.3705], ["C", 0.5, 0.3333, 0.3705], ["C", 0.6667, 0.6667, 0.3705], ["C", 0.8333, 0.0, 0.3705], ["C", 0.6667, 0.1667, 0.3705], ["C", 0.8333, 0.5, 0.3705], ["C", 0.0, 0.8333, 0.3705], ["C", 0.0, 0.3333, 0.3705], ["H", 0.1667, 0.6667, 0.3468], ["H", 0.3333, 0.0, 0.3468], ["H", 0.1667, 0.1667, 0.3468], ["H", 0.3333, 0.5, 0.3468], ["H", 0.5, 0.8333, 0.3468], ["H", 0.5, 0.3333, 0.3468], ["H", 0.6667, 0.6667, 0.3468], ["H", 0.8333, 0.0, 0.3468], ["H", 0.6667, 0.1667, 0.3468], ["H", 0.8333, 0.5, 0.3468], ["H", 0.0, 0.8333, 0.3468], ["H", 0.0, 0.3333, 0.3468], ["Si", 0.9975, 0.4986, 0.001], ["Si", 0.1621, 0.8287, 0.0003], ["Si", 0.9955, 0.9937, 0.9993], ["Si", 0.1654, 0.3314, 0.0003], ["Si", 0.3268, 0.6583, 0.9992], ["Si", 0.3323, 0.16, 0.9994], ["Si", 0.4977, 0.4949, 0.9995], ["Si", 0.6648, 0.8293, 0.0004], ["Si", 0.4982, 0.9946, 0.0002], ["Si", 0.6642, 0.3273, 0.9995], ["Si", 0.8307, 0.664, 0.0004], ["Si", 0.8312, 0.1642, 0.0002], ["C", 0.1644, 0.6642, 0.0141], ["C", 0.3313, 0.9946, 0.0137], ["C", 0.1648, 0.1623, 0.0123], ["C", 0.3321, 0.4962, 0.0141], ["C", 0.4962, 0.827, 0.0129], ["C", 0.4977, 0.328, 0.0132], ["C", 0.6643, 0.6632, 0.0137], ["C", 0.8319, 0.9977, 0.0136], ["C", 0.6644, 0.1624, 0.0143], ["C", 0.8295, 0.4962, 0.0136], ["C", 0.9972, 0.8302, 0.0145], ["C", 0.9979, 0.3311, 0.0137], ["Si", 0.1664, 0.6665, 0.0558], ["Si", 0.3331, 0.999, 0.0557], ["Si", 0.1665, 0.1658, 0.0552], ["Si", 0.3333, 0.4995, 0.0557], ["Si", 0.499, 0.8319, 0.0555], ["Si", 0.4994, 0.332, 0.0554], ["Si", 0.6662, 0.6662, 0.0557], ["Si", 0.8333, 0.9997, 0.0557], ["Si", 0.6662, 0.166, 0.0559], ["Si", 0.8323, 0.4992, 0.0557], ["Si", 0.9994, 0.8328, 0.0559], ["Si", 0.9995, 0.333, 0.0558], ["C", 0.1667, 0.5, 0.0697], ["C", 0.3333, 0.8333, 0.0697], ["C", 0.1667, 1.0, 0.0697], ["C", 0.3333, 0.3333, 0.0697], ["C", 0.5, 0.6667, 0.0697], ["C", 0.5, 0.1667, 0.0697], ["C", 0.6667, 0.5, 0.0697], ["C", 0.8333, 0.8333, 0.0697], ["C", 0.6667, 1.0, 0.0697], ["C", 0.8333, 0.3333, 0.0697], ["C", 0.0, 0.6667, 0.0697], ["C", 0.0, 0.1667, 0.0697], ["Si", 0.1667, 0.5, 0.1117], ["Si", 0.3333, 0.8333, 0.1117], ["Si", 0.1667, 1.0, 0.1117], ["Si", 0.3333, 0.3333, 0.1117], ["Si", 0.5, 0.6667, 0.1117], ["Si", 0.5, 0.1667, 0.1117], ["Si", 0.6667, 0.5, 0.1117], ["Si", 0.8333, 0.8333, 0.1117], ["Si", 0.6667, 1.0, 0.1117], ["Si", 0.8333, 0.3333, 0.1117], ["Si", 0.0, 0.6667, 0.1117], ["Si", 0.0, 0.1667, 0.1117], ["C", 0.1667, 0.6667, 0.1257], ["C", 0.3333, 0.0, 0.1257], ["C", 0.1667, 0.1667, 0.1257], ["C", 0.3333, 0.5, 0.1257], ["C", 0.5, 0.8333, 0.1257], ["C", 0.5, 0.3333, 0.1257], ["C", 0.6667, 0.6667, 0.1257], ["C", 0.8333, 0.0, 0.1257], ["C", 0.6667, 0.1667, 0.1257], ["C", 0.8333, 0.5, 0.1257], ["C", 0.0, 0.8333, 0.1257], ["C", 0.0, 0.3333, 0.1257], ["Si", 0.1667, 0.6667, 0.1676], ["Si", 0.3333, 0.0, 0.1676], ["Si", 0.1667, 0.1667, 0.1676], ["Si", 0.3333, 0.5, 0.1676], ["Si", 0.5, 0.8333, 0.1676], ["Si", 0.5, 0.3333, 0.1676], ["Si", 0.6667, 0.6667, 0.1676], ["Si", 0.8333, 0.0, 0.1676], ["Si", 0.6667, 0.1667, 0.1676], ["Si", 0.8333, 0.5, 0.1676], ["Si", 0.0, 0.8333, 0.1676], ["Si", 0.0, 0.3333, 0.1676], ["C", 1.0, 0.5, 0.1814], ["C", 0.1667, 0.8333, 0.1814], ["C", 0.0, 0.0, 0.1814], ["C", 0.1667, 0.3333, 0.1814], ["C", 0.3333, 0.6667, 0.1814], ["C", 0.3333, 0.1667, 0.1814], ["C", 0.5, 0.5, 0.1814], ["C", 0.6667, 0.8333, 0.1814], ["C", 0.5, 1.0, 0.1814], ["C", 0.6667, 0.3333, 0.1814], ["C", 0.8333, 0.6667, 0.1814], ["C", 0.8333, 0.1667, 0.1814], ["Si", 1.0, 0.5, 0.2234], ["Si", 0.1667, 0.8333, 0.2234], ["Si", 0.0, 0.0, 0.2234], ["Si", 0.1667, 0.3333, 0.2234], ["Si", 0.3333, 0.6667, 0.2234], ["Si", 0.3333, 0.1667, 0.2234], ["Si", 0.5, 0.5, 0.2234], ["Si", 0.6667, 0.8333, 0.2234], ["Si", 0.5, 1.0, 0.2234], ["Si", 0.6667, 0.3333, 0.2234], ["Si", 0.8333, 0.6667, 0.2234], ["Si", 0.8333, 0.1667, 0.2234], ["C", 0.1667, 0.6667, 0.2374], ["C", 0.3333, 0.0, 0.2374], ["C", 0.1667, 0.1667, 0.2374], ["C", 0.3333, 0.5, 0.2374], ["C", 0.5, 0.8333, 0.2374], ["C", 0.5, 0.3333, 0.2374], ["C", 0.6667, 0.6667, 0.2374], ["C", 0.8333, 0.0, 0.2374], ["C", 0.6667, 0.1667, 0.2374], ["C", 0.8333, 0.5, 0.2374], ["C", 0.0, 0.8333, 0.2374], ["C", 0.0, 0.3333, 0.2374], ["H", 0.1667, 0.6667, 0.2611], ["H", 0.3333, 0.0, 0.2611], ["H", 0.1667, 0.1667, 0.2611], ["H", 0.3333, 0.5, 0.2611], ["H", 0.5, 0.8333, 0.2611], ["H", 0.5, 0.3333, 0.2611], ["H", 0.6667, 0.6667, 0.2611], ["H", 0.8333, 0.0, 0.2611], ["H", 0.6667, 0.1667, 0.2611], ["H", 0.8333, 0.5, 0.2611], ["H", 0.0, 0.8333, 0.2611], ["H", 0.0, 0.3333, 0.2611], ["Ga", 0.2972, 0.8189, 0.8955], ["Nb", 0.7231, 0.1188, 0.7531], ["O", 0.6747, 0.8392, 0.9636], ["Nb", 0.333, 0.5134, 0.674], ["O", 0.6345, 0.2281, 0.7527], ["O", 0.0036, 0.3571, 0.9175], ["O", 0.6816, 0.5195, 0.6888], ["O", 0.657, 0.1468, 0.9189], ["O", 0.8298, 0.841, 0.8661], ["Nb", 0.16, 0.1543, 0.6711], ["O", 0.33, 0.8597, 0.6965], ["O", 0.0064, 0.1308, 0.8373], ["O", 0.7142, 0.1132, 0.7969], ["O", 0.8302, 0.8374, 0.6989], ["O", 0.7659, 0.2446, 0.8543], ["O", 0.8505, 0.3754, 0.6959], ["Ga", 0.6712, 0.0013, 0.9418], ["O", 0.8322, 0.1624, 0.6451], ["O", 0.9137, 0.2608, 0.7492], ["O", 0.1512, 0.656, 0.9148], ["Ga", 0.083, 0.2832, 0.7349], ["O", 0.4342, 0.3378, 0.7663], ["O", 0.1325, 0.437, 0.8543], ["O", 0.6677, 0.6356, 0.9113], ["Nb", 0.9828, 0.6477, 0.934], ["O", 0.0092, 0.8318, 0.7463], ["O", 0.1468, 0.825, 0.9637], ["O", 0.792, 0.5486, 0.8506], ["O", 0.5794, 0.2615, 0.8115], ["O", 0.1268, 0.016, 0.6982], ["Nb", 0.2478, 0.9477, 0.829], ["O", 0.679, 0.0754, 0.7053], ["Nb", 0.9475, 0.9343, 0.8342], ["O", 0.3256, 0.181, 0.6443], ["Ga", 0.2796, 0.1429, 0.7629], ["O", 0.9935, 0.5045, 0.9643], ["O", 0.0272, 0.8063, 0.8197], ["O", 0.7732, 0.5414, 0.7819], ["O", 0.3166, 0.986, 0.9127], ["O", 0.5577, 0.6386, 0.7713], ["Ga", 0.5229, 0.3531, 0.6693], ["O", 0.8412, 0.4862, 0.9167], ["O", 0.4149, 0.0762, 0.8552], ["O", 0.9796, 0.8118, 0.9184], ["O", 0.5106, 0.6516, 0.6916], ["Nb", 0.3154, 0.157, 0.8859], ["O", 0.7534, 0.9307, 0.913], ["Ga", 0.6213, 0.3648, 0.7761], ["O", 0.1626, 0.3413, 0.9641], ["Nb", 0.3702, 0.485, 0.7761], ["O", 0.8353, 0.6703, 0.9637], ["O", 0.3091, 0.0155, 0.7416], ["O", 0.8282, 0.666, 0.6453], ["O", 0.2012, 0.5459, 0.6914], ["Nb", 0.6168, 0.8343, 0.879], ["O", 0.3323, 0.6425, 0.8006], ["O", 0.0394, 0.6873, 0.6958], ["Ga", 0.5031, 0.1561, 0.9397], ["Nb", 0.4995, 0.0288, 0.6855], ["Ga", 0.9652, 0.9618, 0.7287], ["O", 0.3322, 0.1374, 0.9627], ["O", 0.6604, 0.3445, 0.6442], ["Nb", 0.6985, 0.7048, 0.6745], ["O", 0.6782, 0.8198, 0.644], ["O", 0.2514, 0.4506, 0.7442], ["O", 0.1848, 0.3441, 0.6443], ["O", 0.3035, 0.6359, 0.9633], ["O", 0.5577, 0.6585, 0.8595], ["O", 0.005, 0.5312, 0.6451], ["O", 0.8246, 0.1632, 0.9634], ["O", 0.3256, 0.3022, 0.8622], ["O", 0.4801, 0.292, 0.9121], ["Ga", 0.1535, 0.9867, 0.941], ["O", 0.1889, 0.8353, 0.6439], ["Ga", 0.2058, 0.6111, 0.8313], ["O", 0.0065, 0.5284, 0.8205], ["O", 0.4829, 0.1859, 0.6913], ["Ga", 0.3831, 0.8116, 0.7782], ["Ga", 0.8636, 0.527, 0.6757], ["O", 0.8075, 0.8681, 0.8053], ["Ga", 0.8625, 0.2275, 0.6824], ["O", 0.5009, 0.4931, 0.9642], ["Ga", 0.8819, 0.6053, 0.8145], ["Ga", 0.4982, 0.4713, 0.9251], ["Nb", 0.6073, 0.1232, 0.8291], ["Ga", 0.9409, 0.3836, 0.8485], ["O", 0.4595, 0.8076, 0.9017], ["O", 0.2161, 0.7347, 0.7562], ["O", 0.8174, 0.9746, 0.7479], ["Nb", 0.1619, 0.827, 0.7286], ["O", 0.0228, 0.0303, 0.6433], ["O", 0.1509, 0.0003, 0.8589], ["O", 0.5108, 0.0071, 0.6449], ["O", 0.1144, 0.1388, 0.7488], ["O", 0.2418, 0.771, 0.8543], ["O", 0.5068, 0.9963, 0.9634], ["Ga", 0.1797, 0.2977, 0.8415], ["Ga", 0.8093, 0.8119, 0.9376], ["O", 0.4069, 0.9453, 0.8073], ["O", 0.2349, 0.069, 0.8013], ["Ga", 0.7104, 0.6283, 0.8711], ["O", 0.335, 0.3404, 0.6888], ["O", 0.6631, 0.3132, 0.9629], ["Nb", 0.1863, 0.4787, 0.9346], ["O", 0.9898, 0.9781, 0.9625], ["O", 0.5011, 0.5025, 0.6441], ["O", 0.5606, 0.8973, 0.7609], ["O", 0.3304, 0.4745, 0.9132], ["O", 0.2518, 0.3627, 0.805], ["Ga", 0.1739, 0.6879, 0.6677], ["O", 0.0249, 0.2097, 0.6959], ["Ga", 0.6909, 0.8292, 0.7722], ["O", 0.1726, 0.1227, 0.912], ["O", 0.6123, 0.9515, 0.8505], ["O", 0.3258, 0.6555, 0.6435], ["Ga", 0.823, 0.3112, 0.9348]]}, "definitions": "The barrier for holes is the channel's valence edge less the insulator's, and that for electrons is the insulator's conduction edge less the channel's. By our own rule, the glass's valence edge passes over one filled level for every 20 anions, which in oxides usually puts it 0.2 to 0.7 eV under the highest, and with nitrogen can put it further. Its conduction edge passes over up to as many empty levels that are spread over fewer than ten atoms.", "run_times": ["r²SCAN and HSE06 on the channel's crystal (8 atoms): 8 s on 16 vCPUs (Intel Xeon).", "melt, quench and vibrations of the glass with PET-MAD, 6 runs (110 atoms): 2,118 to 2,703 s each on 4 vCPUs (AMD EPYC).", "r²SCAN relaxation of the glass in the DFT code, 6 runs (110 atoms): 186 to 774 s each on 16 vCPUs (AMD EPYC, Intel Xeon).", "levels of the glass in the DFT code, once with HSE06 and twice with dielectric-dependent PBE0, 6 runs (110 atoms): 382 to 676 s each on 16 vCPUs (AMD EPYC, Intel Xeon).", "melt and quench of the insulator on the channel with PET-MAD, 10 runs (284 atoms): 1,337 to 2,484 s each on 16 vCPUs (AMD EPYC).", "r²SCAN relaxation of the stack in the DFT code, 10 runs (380 atoms): 254 to 841 s each on 16 vCPUs (Intel Xeon)."]}